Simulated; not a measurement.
{"formula": "LiEuPS4", "space_group": "I4_1/acd", "property": "band gap", "method": {"name": "HSE06, without phonons or spin–orbit coupling", "program": "our DFT code", "known_error": "In our tests on three rock-salt chalcogenides of divalent europium, HSE06's gap was 1 to 1.5 eV narrower than the measured one, and we have no test on its other compounds."}, "notes": ["With divalent europium this gap depends on the code: VASP's is usually about 0.3 eV narrower than our DFT code's.", "HSE06 with spin–orbit coupling isn't set up here for magnets.", "Coordinates of k are in the reciprocal axes of the conventional cell.", "The remaining notes are on the crystal's structure and ground state.", "r²SCAN can make the volume of a compound of divalent Eu 5% too small.", "r²SCAN puts europium's filled 4f states too high, so the real gap may be much wider than r²SCAN's.", "r²SCAN can choose the wrong magnetic order, or give one to a crystal that really has none."], "caution": "The crystal's structure or ground state is in some doubt; see the notes after the results.", "structure": {"origin_choice": 2, "cell": {"a": 11.451, "c": 19.928}, "sites": [["Li", "16e", 0.2168, 0, 0.25], ["Eu", "8a", 0, 0.25, 0.375], ["Eu", "8b", 0, 0.25, 0.125], ["P", "16e", 0.4658, 0, 0.25], ["S", "32g", 0.0669, 0.0027, 0.3347], ["S", "32g", 0.101, 0.1162, 0.5025]], "relaxed_in": "r²SCAN", "starting_structure": "a measured one from the Crystallography Open Database"}, "values": {"band_gap_eV": 2.51, "gap_type": "direct", "valence_top_at": "zone-boundary point k = (0, 0, 1)", "conduction_bottom_at": "zone-boundary point k = (0, 0, 1)", "least_direct_gap_eV": 2.51, "band_gap_with_spin_orbit_eV": null}, "ground_state": {"method": "r²SCAN", "program": "our DFT code", "energy_above_hull_meV_per_atom": 0, "band_gap_eV": 0.65, "magnetic_order": "ferromagnetic", "kind_of_order_is_decided_in_this_method": false}, "notes_on_the_results": {"notes": ["Both edges belong to the majority spin.", "The valence bands are as high at Γ, to within 0.01 eV.", "The remaining notes are on the crystal's structure and ground state.", "The magnetic order is undecided, since the lowest states are too close to rank with confidence."]}, "run_times": {"this_property": ["Our DFT code, HSE06 single point with band energies (56 atoms, 4 k-points, bands at 2 k-points, spin-polarised): 55 s on 32 vCPUs (AMD EPYC)."]}}